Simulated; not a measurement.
{"material": "amorphous Ti₇₉Ba₂₁ oxide", "family": "optical oxide films and glasses", "design": {"base": "Ti", "second": "Ba", "second_percent": 21, "third": null, "third_percent": 0, "fourth": null, "fourth_percent": 0}, "nominal_atomic_percent": {"Ba": 7.53, "O": 64.16, "Ti": 28.32}, "method": "One cell of this glass, which learned potentials quenched from the melt and DFT then relaxed. One cell's values scatter about the glass's. Springs kept the hot anions from pairing. So fast a quench leaves more disorder than a real glass has, and the composition may really crystallise or unmix. VASP then calculated the cells in r²SCAN+rVV10 at one k-point, without spin. A cell counts as relaxed if no force is over 0.15 eV/Å. A learned potential proposes how the ions follow a strain or a field, and directions in which it slides are pinned. That can leave one cell's modulus a fifth too high. The moduli are Voigt's averages, an upper bound. Neighbours are counted within 1.32 times the cation's usual distance to its three nearest anions, and their means are over the cations. The mean bond length averages each kind of bond's median. The formation energy is from the elements' crystals and molecules, whose runs had their own cutoff and k-meshes, with no correction. The electrons' responses are plain r²SCAN's. The spectrum is of independent electrons on a finer mesh, with the empty bands raised by HSE06's shift. Tauc's line is fitted where α is 30,000 to 200,000 per cm, and no gap is given where it ends well below the cells' lowest transitions. The index is at 633 nm, from ε∞ in a finite field, with that spectrum's dispersion.", "check_against_measurements": {"summary": "Against measurements on dense films and bulk glasses of oxides and oxynitrides, this method's mean error, and its root-mean-square error in a change, were: density 1% low and 5% (45 cases); Young's modulus 18% low and 21% (29 cases); index 1% high and 3% (34 cases); dielectric constant κ 3% low and 37% (76 cases); Tauc gap 13% low and 23% (31 cases, and 1 with no value). Over amorphous materials of all sorts, they were 1% high and 2% for 50 bond lengths, and 1% high and 13% for 53 coordination numbers. No formation energy or thermal conductivity was compared.", "properties": {"density": {"bar": "met", "least_change_taken_as_resolved": "12%"}, "Young's modulus": {"bar": "missed, with an error in a change of 21% (23% among films), against a bar of 11% and 64% for predicting no change", "least_change_taken_as_resolved": "26%"}, "refractive index": {"bar": "missed, with an error in a change of 4.1% among films, against a bar of 3.5% and 19% for predicting no change", "least_change_taken_as_resolved": "7%"}, "dielectric constant κ": {"bar": "missed, with an error in a change of 37% (45% among films), against a bar of 15% and 90% for predicting no change", "least_change_taken_as_resolved": "57%"}, "Tauc gap": {"bar": "missed, with an error in a change of 23%, against a bar of 9% and 39% for predicting no change", "least_change_taken_as_resolved": "26%"}, "mean bond length": {"bar": "missed, with an error in a change of 2.7% among films, against a bar of 2% and 22% for predicting no change", "least_change_taken_as_resolved": "4%"}, "mean coordination number": {"bar": "missed, with an error in a change of 13% (15% among films), against a bar of 10% and 69% for predicting no change", "least_change_taken_as_resolved": "17%"}}}, "atoms_in_the_cell": {"Ba": 8, "O": 64, "Ti": 28}, "density_g_per_cm3": 4.345, "youngs_modulus_gpa": 91.702, "mean_coordination": 6.25, "mean_bond_length_angstrom": 2.198, "formation_energy_ev_per_atom": -3.354, "static_dielectric_constant": 23.065, "refractive_index": 2.203, "tauc_gap_ev": 4.152, "bulk_modulus_gpa": 84.377, "shear_modulus_gpa": 34.765, "electronic_dielectric_constant": 4.604, "hse06_gap_between_levels_at_gamma_ev": 4.17, "failures": [], "structure_from_the_learned_potential": {"cubic_cell_side_angstrom": 10.968, "positions_angstrom": {"Ba": [[3.397, 0.673, 3.477], [1.902, 10.601, 10.687], [10.299, 10.656, 2.449], [3.47, 7.743, 2.53], [7.692, 2.126, 2.563], [1.131, 9.36, 6.815], [9.314, 4.769, 5.745], [1.011, 3.587, 1.352]], "O": [[5.79, 1.265, 7.622], [9.656, 5.029, 0.18], [8.456, 9.414, 4.038], [7.381, 4.195, 0.914], [4.263, 5.057, 5.17], [6.559, 9.209, 10.727], [0.903, 1.785, 3.176], [5.171, 2.847, 2.241], [10.027, 6.676, 2.377], [0.364, 5.743, 9.017], [6.894, 9.231, 6.07], [8.854, 2.832, 9.525], [5.61, 8.286, 8.474], [4.866, 9.392, 4.637], [2.787, 3.78, 3.4], [1.048, 10.601, 4.634], [3.01, 1.689, 0.988], [6.509, 3.458, 9.279], [8.509, 7.054, 4.497], [0.48, 1.898, 9.639], [5.864, 1.079, 0.349], [4.879, 5.571, 2.483], [4.347, 10.472, 9.566], [4.322, 9.646, 0.972], [7.976, 10.742, 1.137], [9.334, 4.093, 3.098], [6.557, 8.783, 2.592], [2.06, 6.811, 7.434], [9.946, 7.436, 6.947], [0.994, 8.849, 1.691], [6.958, 6.054, 10.287], [7.199, 6.656, 6.769], [7.369, 6.386, 2.083], [8.112, 0.405, 9.492], [10.194, 10.477, 10.535], [4.86, 3.618, 7.098], [0.132, 7.883, 10.048], [0.139, 3.699, 7.46], [7.064, 0.847, 5.162], [6.81, 4.05, 5.569], [2.117, 1.99, 5.737], [8.445, 8.161, 9.199], [4.631, 7.146, 6.181], [1.515, 6.373, 0.707], [3.976, 10.135, 6.954], [5.893, 0.231, 2.929], [2.215, 0.601, 8.186], [9.347, 9.952, 6.384], [8.08, 2.159, 7.062], [2.821, 5.184, 9.35], [4.868, 7.063, 0.292], [1.896, 4.818, 5.891], [2.913, 8.218, 9.835], [4.136, 2.262, 9.493], [4.693, 2.458, 4.904], [2.598, 3.32, 7.809], [10.731, 1.122, 6.83], [9.906, 1.884, 0.982], [4.709, 4.279, 10.955], [5.447, 5.624, 8.266], [9.145, 8.509, 1.087], [9.599, 1.338, 4.542], [2.153, 7.643, 4.774], [8.676, 5.592, 8.595]], "Ti": [[8.882, 0.706, 6.049], [6.916, 6.953, 8.664], [5.724, 5.416, 6.456], [4.567, 2.349, 0.497], [2.858, 6.499, 5.818], [9.875, 6.986, 8.715], [4.41, 4.026, 9.045], [1.847, 6.734, 9.93], [9.797, 1.353, 10.306], [0.971, 2.036, 7.865], [8.454, 9.69, 10.626], [8.518, 8.302, 5.83], [8.878, 5.219, 1.855], [7.309, 1.894, 8.749], [6.191, 2.312, 6.045], [4.073, 0.573, 8.27], [6.511, 9.957, 4.13], [3.231, 3.429, 5.945], [0.58, 1.309, 4.833], [5.828, 5.598, 0.88], [8.148, 4.468, 10.132], [1.495, 4.904, 7.812], [6.082, 10.407, 1.197], [5.146, 8.858, 6.551], [4.74, 8.659, 10.3], [8.227, 7.882, 2.754], [10.955, 7.598, 1.012], [4.467, 4.041, 3.44]]}}, "structure_relaxed_by_dft": {"cubic_cell_side_angstrom": 10.979, "positions_angstrom": {"Ba": [[3.396, 0.708, 3.462], [1.909, 10.621, 10.693], [10.315, 10.66, 2.458], [3.49, 7.768, 2.54], [7.702, 2.124, 2.56], [1.115, 9.372, 6.822], [9.333, 4.772, 5.754], [1.003, 3.592, 1.358]], "O": [[5.805, 1.264, 7.627], [9.66, 5.037, 0.173], [8.46, 9.416, 4.02], [7.384, 4.2, 0.919], [4.275, 5.057, 5.182], [6.564, 9.229, 10.73], [0.882, 1.801, 3.181], [5.169, 2.847, 2.254], [10.015, 6.695, 2.374], [0.37, 5.742, 9.025], [6.894, 9.238, 6.063], [8.86, 2.821, 9.533], [5.619, 8.294, 8.484], [4.849, 9.393, 4.645], [2.793, 3.768, 3.428], [1.045, 10.625, 4.639], [3.013, 1.706, 0.985], [6.522, 3.459, 9.288], [8.528, 7.054, 4.498], [0.479, 1.89, 9.638], [5.871, 1.087, 0.358], [4.875, 5.571, 2.483], [4.352, 10.488, 9.564], [4.321, 9.668, 0.969], [7.982, 10.748, 1.146], [9.329, 4.107, 3.096], [6.548, 8.787, 2.594], [2.05, 6.828, 7.446], [9.942, 7.422, 6.96], [1.004, 8.862, 1.677], [6.973, 6.046, 10.295], [7.202, 6.682, 6.771], [7.366, 6.411, 2.067], [8.113, 0.387, 9.502], [10.201, 10.481, 10.543], [4.871, 3.618, 7.11], [0.135, 7.883, 10.054], [0.157, 3.696, 7.459], [7.073, 0.846, 5.173], [6.823, 4.061, 5.589], [2.1, 2.007, 5.757], [8.457, 8.156, 9.22], [4.628, 7.15, 6.198], [1.512, 6.374, 0.704], [3.98, 10.152, 6.962], [5.9, 0.226, 2.933], [2.222, 0.608, 8.198], [9.36, 9.942, 6.369], [8.09, 2.161, 7.07], [2.835, 5.199, 9.351], [4.884, 7.086, 0.293], [1.918, 4.821, 5.911], [2.913, 8.233, 9.858], [4.156, 2.266, 9.51], [4.703, 2.459, 4.923], [2.613, 3.321, 7.83], [10.733, 1.106, 6.846], [9.921, 1.88, 0.975], [4.729, 4.291, 10.959], [5.468, 5.625, 8.271], [9.158, 8.521, 1.08], [9.598, 1.359, 4.559], [2.142, 7.652, 4.789], [8.676, 5.587, 8.603]], "Ti": [[8.886, 0.701, 6.06], [6.911, 6.963, 8.67], [5.738, 5.416, 6.459], [4.578, 2.362, 0.497], [2.858, 6.51, 5.832], [9.883, 6.973, 8.73], [4.414, 4.027, 9.053], [1.85, 6.747, 9.938], [9.814, 1.347, 10.309], [0.976, 2.036, 7.86], [8.464, 9.689, 10.625], [8.522, 8.301, 5.841], [8.868, 5.224, 1.843], [7.321, 1.892, 8.768], [6.213, 2.304, 6.059], [4.076, 0.578, 8.267], [6.5, 9.933, 4.114], [3.248, 3.422, 5.957], [0.569, 1.321, 4.841], [5.834, 5.623, 0.881], [8.145, 4.467, 10.133], [1.512, 4.91, 7.823], [6.108, 10.423, 1.203], [5.152, 8.871, 6.554], [4.74, 8.691, 10.325], [8.26, 7.883, 2.761], [10.971, 7.604, 1.01], [4.475, 4.048, 3.451]]}}, "run_times": ["melt and quench on the learned potential PET-MAD-S 1.6 (with VASP's single points, to correct its pressure), 6 runs (98 to 100 atoms): 4,464 to 10,446 s each on 4 vCPUs (AMD EPYC, Intel Xeon).", "r²SCAN+rVV10 relaxation in VASP, 6 runs (98 to 100 atoms): 518 to 1,530 s each on 16 vCPUs (AMD EPYC, Intel Xeon).", "r²SCAN response to a field in VASP, 4 runs (98 to 100 atoms): 1,367 to 1,887 s each on 16 vCPUs (AMD EPYC, Intel Xeon).", "r²SCAN+rVV10 force constants in VASP, 4 runs (98 to 100 atoms): 703 to 1,899 s each on 16 vCPUs (AMD EPYC, Intel Xeon).", "r²SCAN+rVV10 elastic constants in VASP, with no result: 1,756 s on 16 vCPUs (Intel Xeon).", "HSE06 levels in VASP, 4 runs (98 to 100 atoms): 202 to 591 s each on 16 vCPUs (AMD EPYC, Intel Xeon).", "r²SCAN optical spectrum in VASP, 4 runs (98 to 100 atoms): 821 to 1,195 s each on 16 vCPUs (AMD EPYC, Intel Xeon).", "r²SCAN+rVV10 elastic constants in VASP, 5 runs (98 to 100 atoms): 1,487 to 3,909 s each on 16 vCPUs (AMD EPYC, Intel Xeon)."]}